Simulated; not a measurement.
{"material": "amorphous Si₆₅Y₂₇Al₈ oxynitride with 20% N", "nominal_atomic_percent": {"Al": 3.01, "N": 12.48, "O": 49.91, "Si": 24.44, "Y": 10.15}, "how_its_cells_were_made": "The learned potential PET-MAD-S 1.6 cooled 6 melts of about 101 atoms (starting temperature 4000 to 4200 K) at 88 to 92 K/ps, with its pressure corrected to DFT's, to 45% of their starting temperature, and then to 300 K in a few ps. VASP, in r²SCAN+rVV10 without spin, then relaxed each glass's atoms and volume at 0 K. Springs kept the hot anions from pairing. So fast a quench leaves more disorder than a real glass has, and the composition may really crystallise or unmix.", "cells": 6, "density": {"method": "The volume that VASP's r²SCAN+rVV10 gave after the learned potential's quench.", "known_error": "It was 4% from the measured density (root mean square) in 45 oxide glasses and dense films.", "g_per_cm3": 3.41}, "thermal_conductivity": {"method": "Calculated by the harmonic theory of Allen and Feldman, in r²SCAN+rVV10 without spin, by our plane-wave PAW DFT code. That relaxed each cell's atoms again at its volume, to 0.003 eV/Å, and found its force constants by perturbation theory, at 500 eV and Γ. They were interpolated to 4×4×4 wavevectors, with the long-ranged forces of the Born charges. A mode's diffusivity sums its couplings to the others by the heat flux, and we gave that sum's delta function a Gaussian's standard deviation of 1.4 to 1.5 meV, which is four spacings of the lower half of the modes. The modes have Bose–Einstein statistics, and the structure is frozen at every temperature. Anharmonicity, the long free paths of sound waves, any electrons' heat and a film's interfaces are left out.", "known_error": "It usually reads low, and it failed its check on films. For about 55 bulk oxide glasses at room temperature, it gave a median 0.8 of the measured value, and 0.65 to 1.1 for eight in ten. About a quarter of those were measured as diffusivities, which we multiplied by our own heat capacities. For 19 oxide and nitride films the median was 0.8 too, but that range was 0.5 to 1.6, and it predicted the changes between one laboratory's films no better than assuming none. In–Zn and In–Ga–Zn oxides read 0.45 to 0.75, and no oxide of Hf or Zr could be checked. Other temperatures are nearly unchecked, and the cold values can be much lower still, as Si₃N₄'s was at 100 K.", "numerical_tests": "In tests on three to fourteen oxide cells each, other k-points, a higher cutoff or HSE06 moved the value at 300 K by under 2%. Twice the atoms moved Al₂O₃'s by 2%, and SiO₂'s by −1 ± 8%. VASP's force constants, with our own sum, agreed within 3% in two cells.", "cautions": ["Some of these results are doubtful; see the notes after them."], "at_300_k_w_per_m_k": 0.853, "its_standard_error_over_the_cells": 0.02, "by_cell_at_300_k_w_per_m_k": {"1": 0.842, "2": 0.772, "3": 0.922, "4": 0.899, "5": 0.83, "6": 0.855}, "thermal_diffusivity_at_300_k_mm2_per_s": 0.417, "by_temperature_w_per_m_k": {"100 K": 0.416, "150 K": 0.583, "200 K": 0.702, "250 K": 0.789, "300 K": 0.853, "400 K": 0.94, "500 K": 0.994, "600 K": 1.03}, "notes_on_the_results": {"cautions": ["In cell 3, some interpolated modes away from Γ are imaginary, and are left out."]}}, "minimum_thermal_conductivity": {"method": "Cahill and Pohl's formula, for comparison, with the speeds of sound from Voigt's averages of VASP's r²SCAN+rVV10 elastic constants. For those a learned potential proposed how the ions follow a strain.", "known_error": "For about 75 oxides and nitrides, the value at 300 K was a median 1.0 times the measured one, and 0.7 to 1.6 for eight in ten. Such cells' Young's moduli average about a fifth under the measured ones, so the speeds are probably a tenth low.", "longitudinal_and_transverse_speeds_km_per_s": [6.46, 3.48], "at_300_k_w_per_m_k": 1.1, "at_high_temperature_w_per_m_k": 1.4}, "thermodynamics": {"method": "Our harmonic sums over the same r²SCAN+rVV10 modes of our DFT code, at constant volume.", "known_error": "They weren't checked against measurements. They leave out anharmonicity, expansion, the glass transition and the configurational entropy.", "heat_capacity_j_per_g_k": {"100 K": 0.216, "150 K": 0.341, "200 K": 0.444, "250 K": 0.529, "300 K": 0.599, "400 K": 0.701, "500 K": 0.767, "600 K": 0.811}, "vibrational_entropy_at_300_k_j_per_k_and_mole_of_atoms": 15.1, "zero_point_energy_mev_per_atom": 93.8}, "vibrations": {"method": "Our sums over the same harmonic r²SCAN+rVV10 modes and Allen–Feldman diffusivities of our DFT code, with the cells pooled. A participation ratio is 1 where all atoms share a mode's energy equally.", "known_error": "They weren't checked against measurements. In four cells of various glasses, VASP's wavenumbers agreed within about 5 cm⁻¹ (root mean square). So small a cell describes the lowest band poorly, and overstates a localised mode's participation ratio.", "columns": ["per cent of the modes", "their mean diffusivity in mm²/s", "per cent of the conductivity at 300 K", "their mean participation ratio at Γ", "per cent of the infrared intensity at Γ, by the Born charges of every cell"], "by_wavenumber_per_cm": {"0 to 100": [5.3, 0.835, 16.6, 0.24, 0.5], "100 to 200": [14.1, 0.561, 28.5, 0.33, 2.9], "200 to 300": [13.7, 0.424, 19.5, 0.44, 4.3], "300 to 400": [12.5, 0.369, 13.8, 0.45, 5.9], "400 to 500": [12.2, 0.325, 10.3, 0.42, 10.2], "500 to 600": [8.2, 0.261, 4.7, 0.35, 6.4], "600 to 700": [5.9, 0.201, 2.1, 0.27, 6.2], "700 to 800": [5.7, 0.174, 1.4, 0.22, 7.5], "800 to 900": [5.9, 0.141, 0.9, 0.15, 15.2], "900 to 1000": [6.9, 0.18, 1.0, 0.16, 20.2], "1000 to 1100": [6.0, 0.21, 0.8, 0.15, 12.3], "1100 to 1200": [3.2, 0.199, 0.3, 0.09, 7.2], "1200 to 1300": [0.4, 0.073, 0.0, 0.02, 0.8], "1300 to 1400": [0.1, 0.026, 0.0, 0.02, 0.2]}}, "dielectric_response": {"method": "Perturbation theory in r²SCAN+rVV10 by our DFT code, on a shifted 2×2×2 mesh, with the ions' part from the harmonic modes at Γ. One soft mode can dominate that part in a cell, so these are medians over every cell.", "known_error": "These weren't themselves checked against measurements. In 356 oxide cells both constants were a median 2% above those of a method in VASP, whose static constant erred by about 25% against measured oxides. That one was 1.6 to 1.8 times too high for five of nine films with much La or Zr, and only 0.4 to 0.6 of the four highest measured constants, those of Nb₂O₅, SrTa₂O₆, LaLuO₃ and a bismuth borate.", "electronic_dielectric_constant": 3.1, "static_dielectric_constant": 8.92, "mean_born_charges_e": {"Al": 2.8, "N": -2.23, "O": -1.93, "Si": 3.23, "Y": 3.64}}, "run_times": ["r²SCAN+rVV10 relaxation, perturbation theory with a field and Allen–Feldman sums in our DFT code, 6 runs (101 atoms): 403 to 425 s each on 16 vCPUs (AMD EPYC)."]}